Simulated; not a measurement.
{"formula": "Ca2CoSi2O7", "space_group": "P-42_1m", "property": "orbital make-up of the electronic states", "method": {"name": "r²SCAN+U (U = 2.3 eV on Co), with Löwdin's projections of the states", "program": "our DFT code", "known_error": "In our tests on eleven compounds of Cr to Ni, VASP's U, which acts on other orbitals than our DFT code's, gave the d states 1 to 9 points more of the valence edge, in one made the lowest empty state another band's, and moved the d states' centre up by up to 0.4 eV and the anion's p down by up to 0.6 in the five where those were compared, while another choice of orbitals often changes a share by 10 to 60% of itself."}, "notes": ["Our DFT code projects the states on free atoms' orbitals, made orthogonal by Löwdin's method, and our own script averages over energy, so counts and shares are approximate.", "A shell's centre is the mean energy of the middle 80% of its filled states, over all its element's atoms, and its marks are the means around their 10% and 90% points. Its count includes its share of the bonds, so a formally empty shell has one too.", "What a shell has below the lowest energy that is counted, as in the 2s bands of N, O and F, is left out, so its count can be short.", "Energies are from the valence-band top, and states are counted down to −12 eV. A shell may have gaps between its marks, so its centre is a mean and needn't be a level. Weight in a distant band can pull a mark far out, and the centre too.", "The U lowers the filled states of the shell that it acts on and raises the empty ones, so these figures depend on its size.", "The shares of the highest filled and the lowest empty state are means over any states that are degenerate with them. Those within 0.3 eV can differ, since a flatter band nearby can outweigh that state.", "The empty d shell of Ca is projected on for the shares, and not for the counts.", "The d shell of Ca is wide enough to take in part of the neighbours' states, so its weight in the filled states can be too high.", "The remaining notes are on the crystal's structure and ground state.", "In our tests on oxides, the gap in r²SCAN with a U missed measured ones by 0.5 eV on average, and was about as often too wide as too narrow.", "r²SCAN+U can choose the wrong magnetic order, or give one to a crystal that really has none."], "caution": "Some of these results are doubtful; see the notes after them.", "values": {"filled_shells": {"Co 3d": {"electrons_per_atom": 7.2, "centre_eV": -2.27, "lower_mark_eV": -5.3, "upper_mark_eV": -0.2}, "Si 3p": {"electrons_per_atom": 0.9, "centre_eV": -5.06, "lower_mark_eV": -7.3, "upper_mark_eV": -2.8}, "O 2p": {"electrons_per_atom": 5.2, "centre_eV": -3.56, "lower_mark_eV": -6.2, "upper_mark_eV": -1.6}}, "shares_within_0.3_eV_of_the_valence_band_top_percent": {"Co 3d": 79, "O 2p": 18, "Ca 3d": 1, "the rest": 1}, "shares_within_0.3_eV_of_the_conduction_band_bottom_percent": {"Ca 3d": 10, "O 2p": 6, "Si 3p": 1, "Co 3d": 1, "the rest": 81}, "shares_of_the_highest_filled_state_percent": {"Co 3d": 73, "O 2p": 25, "Ca 3d": 1, "the rest": 1}, "shares_of_the_lowest_empty_state_percent": {"Ca 3d": 9, "O 2p": 4, "Si 3p": 1, "the rest": 86}}, "structure": {"cell": {"a": 7.832, "c": 5.003}, "sites": [["Ca", "4e", 0.1692, 0.6692, 0.4992], ["Co", "2a", 0, 0, 0], ["Si", "4e", 0.3592, 0.8592, 0.0699], ["O", "2c", 0, 0.5, 0.8147], ["O", "4e", 0.3571, 0.8571, 0.7506], ["O", "8f", 0.0817, 0.1863, 0.7755]], "relaxed_in": "r²SCAN+U (U = 2.3 eV on Co)", "starting_structure": "a calculated one from the Materials Project"}, "ground_state": {"method": "r²SCAN+U", "program": "our DFT code", "energy_above_hull_meV_per_atom": 15, "magnetic_order": "antiferromagnetic"}, "notes_on_the_results": {"notes": ["The rest of the states lies in shells that aren't named, such as most elements' outer s, or in no orbital, as between the atoms. At the conduction-band bottom it is so large that the named shells are a poor description. Most metals' empty p shells aren't projected on, so their neighbours' counts and shares take in part of that weight.", "The remaining notes are on the crystal's structure and ground state.", "The electrons with a U may settle in several states, and this is the lowest that a search found in this cell."]}, "run_times": {"this_property": ["Our DFT code, r²SCAN+U single point with density of states, 2 runs (24 atoms, 80 k-points, 539-point k-mesh for the density of states, spin-polarised): 56 s to 1.9 min each on 16 vCPUs (AMD EPYC).", "Of these, the runs added for the analysis of the shells used 15 vCPU-minutes.", "Of these, the runs added for the analysis of the band edges used 30 vCPU-minutes."]}}